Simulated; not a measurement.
{"formula": "YFeIr", "space_group": "Imma", "property": "plasma frequency and Fermi velocity", "method": {"name": "r²SCAN", "program": "The DFT code and BoltzTraP2 26.3.1", "known_error": "In our tests on 28 metals, its plasma frequencies missed the measured ones by 13% in the median and were mostly too high, most of all in the magnets Fe and FeSn, at 1.7 and 2.6 times the measured."}, "notes": ["BoltzTraP2 interpolated the bands from 320 irreducible k-points. The sums over the Fermi surface are at 300 K, without spin–orbit coupling. The plasma frequency is Drude's, unscreened. All electrons are taken to have one mean free path λ, which isn't calculated. Correlations that make electrons heavier are left out.", "These are the figures of the magnetic order that is given, and can change much with that order.", "The remaining notes are on the crystal's structure and ground state.", "r²SCAN puts the magnetic metals Cr, Fe and Co too low in energy beside many of their compounds, so one that has been made can seem unstable, most of all where that element is among its competing phases.", "r²SCAN can give a metal moments that are too large, or that the real one lacks, and can choose the wrong order."], "values": {"plasma_frequency_eV": 3.87, "rms_fermi_velocity_1e5_m_per_s": 4.26, "resistivity_times_mean_free_path_1e-16_ohm_m2": 15.0, "lowest_plasma_frequency_eV": 3.78, "highest_plasma_frequency_eV": 4.0, "resistivity_times_mean_free_path_along_best_axis_1e-16_ohm_m2": 13.6, "resistivity_times_mean_free_path_along_worst_axis_1e-16_ohm_m2": 16.6, "spin_polarisation_of_current_percent": 8}, "structure": {"cell": {"a": 5.097, "b": 5.591, "c": 7.292}, "sites": [["Y", "4e", 0, 0.25, 0.6247], ["Fe", "4c", 0.25, 0.25, 0.25], ["Ir", "4a", 0, 0, 0]], "relaxed_in": "r²SCAN", "starting_structure": "a calculated one, made by putting other elements into a structure from the Materials Project or the Crystallography Open Database and relaxing it with the learned potential PET-OMat"}, "ground_state": {"method": "r²SCAN", "program": "dft", "energy_above_hull_meV_per_atom": 4, "magnetic_order": "ferromagnetic"}, "notes_on_the_results": {"notes": ["The plasma frequency is 4.00 eV along a, 3.82 along c and 3.78 along b, with a root mean square of 3.87.", "The resistivity times λ is 13.6 × 10⁻¹⁶ Ω m² along a, 15.0 along c and 16.6 along b, with a harmonic mean of 15.0.", "The mean plasma frequency is 2.85 eV for the majority spin and 2.62 eV for the minority spin, which add in squares. In these sums the two spins have 0.18 and 0.36 states per eV and atom, with root-mean-square velocities of 5.41 and 3.54 × 10⁵ m/s. With one relaxation time, the current's spin polarisation is 8%, in favour of the majority spin."]}, "run_times": {"this_property": ["r²SCAN single point with band energies, 3 runs (6 atoms, 1,024 k-points, spin-polarised): from 12 s (bands at 125 k-points) to 27 s (bands at 320 k-points) on 16 vCPUs (AMD EPYC), summing to 59 s.", "BoltzTraP2, band interpolation and Boltzmann transport, 2 runs (6 atoms): 6 s (12 bands, 125 irreducible k-points) and 7 s (13 bands, 320 irreducible k-points) on 4 vCPUs (AMD EPYC).", "Together these used 17 vCPU-minutes."]}}